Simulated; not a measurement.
{"material": "Rh₂Si on AlAs(110)", "family": "semiconductors under one contact", "design": {"semiconductor": "AlAs", "face": "(110)", "contact": "Rh2Si"}, "name": "Rh₂Si on AlAs(110)", "semiconductor": "AlAs", "semiconductor_face": "(110)", "contact": "Rh2Si", "contact_structure": "Co₂Si type", "contact_space_group": "Pnma", "spin": "none, so any magnetic order is left out", "terminating_element": null, "segregated_element": null, "method": "Periodic cells of alternating semiconductor and contact, each with two interfaces and its own orientation of the contact, which takes the strain. The learned potential PET-MAD chose each cell's endings and arrangement. Our DFT code then relaxed all but the semiconductor's middle in r²SCAN (PAW, 480 eV). A barrier joins r²SCAN's Fermi level to the bulk's HSE06 band edges through the electrostatic potential in that middle, with spin–orbit coupling in the valence edge. It and the interface energy are means of the cell's two interfaces. The interface energy is against the bulk semiconductor and the strained contact, whose strain energy is the learned potential's, at the chemical potentials given, which are in the middle of any range that is left free, and against the pure element for any added atoms. That with no reservoir has each cell at the potentials that favour it least, of those that the two crystals allow. A relaxation has settled once its forces are under 0.12 eV/Å and the next step promises under 0.03 eV, or once they are under 0.35 eV/Å and two steps have gained under 0.03 eV.", "check_against_measurements": {"summary": "The calculated electron barriers were compared with 84 published values, for cleanly laid metals and a few silicides on 16 semiconductors, and their difference between two semiconductors under one contact was 0.42 eV off (root mean square), or 0.38 eV without two partly finished cases. Diamond, SiC, GaN and ZnO were then set aside, as their barriers had been 0.6 to 1.2 eV off in separate checks of changing the contact, and on the other eleven it was 0.30 eV off, against 0.58 eV for predicting none, with barriers that were 0.16 eV too low on average, and nearly 0.4 eV on ZnS, ZnTe and CdTe. The difference between two contacts on one III–V crystal was worse than predicting none, and so was that between two nitrides or other such compounds on Si or Ge. On Ge, counting a later comparison, six of the seven contacts that were calculated under 0.35 eV measure 0.49 to 0.60. The ordered alloys, InAs, GaSb, AlSb, AlP, BP, BAs, BeTe, CdSe, the polar faces of CdS, compound contacts on any of these but Si and Ge, hole barriers, interface energies and the effect of changing the face are unchecked.", "properties": {"electron barrier": {"bar": "missed, with an error in a change of 0.42 eV, against a bar of 0.40 and 1.50 for predicting no change, once two partly finished cases are counted", "least_change_taken_as_resolved": "0.45 eV"}}, "failed": {"a barrier's change between two contacts on one III–V crystal": "an error in a change of 0.22 eV, against a bar of 0.40 and 0.17 for predicting no change", "a barrier's change between two nitrides or other such compounds on Si or Ge": "an error in a change of 0.36 eV, against a bar of 0.40 and 0.26 for predicting no change"}}, "notes": ["arsenic's chemical potential is against its layers as r²SCAN relaxed them, which lie much further apart than in grey arsenic", "every interface is clean and at 0 K; the search lets the outer 3 to 4 Å of each crystal mix, which for a reactive metal can take up most or all of the contact, as that may be only 11 Å thick", "the search is short and can miss the lowest arrangement, and the barriers have no image lowering or band bending", "the k-mesh is shifted to leave out the zone's centre, so states at a band's very edge aren't sampled; a negative barrier means that the Fermi level lies in the band, and its size is rough", "VASP supplied the band edges' small steps from the k-mesh to the true extrema, and the spin–orbit shift"], "electron_barrier_eV": 0.75, "hole_barrier_eV": 1.25, "hse06_band_gap_eV": 1.99, "interface_energy_J_per_m2": 0.62, "interface_energy_with_no_reservoir_J_per_m2": 0.72, "values_are": "means over the cells", "cells_without_a_result": 0, "barrier_standard_error_eV": 0.1, "barrier_standard_error_is": "from the 0.14 eV by which such a contact's cells usually scatter", "chemical_potentials_against_the_elements_eV": {"Al": -0.63, "As": -0.63, "Rh": -0.56, "Si": -1.12}, "cells": [{"contact_face": "(001)", "contact_strains_percent": [4.0, 2.3], "area_angstrom2": 45.6, "formula": "Al26As26Rh32Si16", "electron_barrier_eV": 0.7, "hole_barrier_eV": 1.29, "interface_energy_J_per_m2": 0.47, "k_mesh": [4, 4, 1], "largest_force_eV_per_angstrom": 0.082, "relaxation_settled": true, "thickest_mixed_layer_angstrom": 0.0, "contact_atoms": 48, "contact_atoms_over_3.6_angstrom_from_the_semiconductors": 28, "structure_from_the_learned_potential": {"lattice_angstrom": [[4.014, 5.676, 0.0], [-4.014, 5.676, 0.0], [-0.023, -2.849, 39.82]], "species": ["Rh", "Rh", "Si", "Si", "Rh", "Rh", "Si", "Si", "Rh", "Rh", "Rh", "Rh", "Al", "Al", "As", "As", "As", "As", "Al", "Al", "Al", "Al", "As", "As", "Al", "As", "Al", "As", "Al", "As", "Al", "As", "Al", "As", "Al", "As", "Al", "As", "Al", "As", "Al", "As", "Al", "As", "Al", "As", "Al", "As", "Al", "As", "Al", "As", "As", "As", "Al", "Al", "Al", "Al", "As", "As", "As", "As", "Al", "Al", "Rh", "Rh", "Rh", "Rh", "Si", "Si", "Rh", "Rh", "Si", "Si", "Rh", "Rh", "Rh", "Rh", "Si", "Si", "Rh", "Rh", "Rh", "Rh", "Si", "Si", "Rh", "Rh", "Rh", "Rh", "Si", "Si", "Rh", "Rh", "Rh", "Rh", "Si", "Si", "Rh", "Rh"], "cartesian_positions_angstrom": [[0.011, 10.583, -15.787], [0.011, 4.907, -15.787], [2.017, 3.485, -15.459], [-1.997, 3.484, -15.459], [-1.997, 6.896, -15.078], [2.017, 6.896, -15.078], [0.008, 0.432, -13.813], [0.008, 6.108, -13.813], [0.007, 2.732, -13.794], [0.007, 8.409, -13.794], [-1.999, 4.706, -13.424], [2.015, 4.706, -13.424], [-1.999, 7.786, -12.517], [2.015, 7.786, -12.517], [0.008, 4.397, -11.982], [0.008, 10.074, -11.982], [2.012, 7.102, -10.11], [-2.001, 7.102, -10.11], [0.005, 11.379, -9.903], [0.005, 5.703, -9.903], [2.01, 8.494, -8.051], [-2.003, 8.494, -8.051], [0.004, 9.897, -7.993], [0.004, 4.22, -7.993], [0.0, 0.0, -6.021], [-2.007, 7.095, -6.021], [0.0, 5.676, -6.021], [2.007, 7.095, -6.021], [2.007, 2.838, -4.014], [0.0, 9.934, -4.014], [2.007, 8.514, -4.014], [0.0, 4.257, -4.014], [0.0, 0.0, -2.007], [-2.007, 7.095, -2.007], [0.0, 5.676, -2.007], [2.007, 7.095, -2.007], [-2.007, 8.514, 0.0], [0.0, 9.934, 0.0], [-2.007, 2.838, 0.0], [0.0, 4.257, 0.0], [0.0, 0.0, 2.007], [-2.007, 7.095, 2.007], [0.0, 5.676, 2.007], [2.007, 7.095, 2.007], [2.007, 2.838, 4.014], [0.0, 9.934, 4.014], [-2.007, 2.838, 4.014], [0.0, 4.257, 4.014], [0.0, 0.0, 6.021], [-2.007, 7.095, 6.021], [0.0, 5.676, 6.021], [2.007, 7.095, 6.021], [-0.002, 4.221, 7.993], [-0.003, 9.898, 7.994], [2.004, 8.494, 8.05], [-2.01, 8.494, 8.05], [-0.001, 5.702, 9.904], [-0.001, 11.379, 9.905], [-2.008, 7.1, 10.11], [2.005, 7.101, 10.11], [-0.011, 4.396, 11.985], [-0.013, 10.073, 11.985], [2.001, 7.799, 12.514], [-2.013, 7.792, 12.516], [-2.016, 4.696, 13.431], [1.998, 4.695, 13.433], [-0.008, 2.726, 13.8], [-0.008, 8.402, 13.8], [-0.01, 0.424, 13.82], [-0.009, 6.1, 13.82], [1.998, 6.887, 15.078], [-2.015, 6.886, 15.078], [-2.012, 3.475, 15.463], [2.001, 3.474, 15.464], [-0.006, 10.579, 15.797], [-0.005, 4.903, 15.797], [-0.01, 7.911, 16.794], [-0.01, 2.235, 16.794], [1.995, 6.42, 17.386], [-2.019, 6.42, 17.387], [1.997, 4.082, 17.674], [-2.016, 4.082, 17.673], [-0.013, 11.442, 18.625], [-0.013, 5.766, 18.625], [-0.009, 9.082, 18.899], [-0.01, 3.406, 18.899], [1.996, 7.593, 19.441], [-2.018, 7.593, 19.441], [1.995, 4.756, 20.381], [-2.019, 4.756, 20.381], [-0.013, 0.568, 20.924], [-0.013, 6.245, 20.924], [-0.012, 8.604, 21.198], [-0.012, 2.927, 21.198], [1.992, 6.921, 22.15], [-2.021, 6.921, 22.15], [1.994, 3.583, 22.435], [-2.02, 3.583, 22.435], [-0.016, 10.748, 23.026], [-0.016, 5.072, 23.026]]}, "structure_relaxed_in_r2scan": {"lattice_angstrom": [[4.014, 5.676, 0.0], [-4.014, 5.676, 0.0], [-0.022, -2.852, 39.836]], "species": ["Rh", "Rh", "Si", "Si", "Rh", "Rh", "Si", "Si", "Rh", "Rh", "Rh", "Rh", "Al", "Al", "As", "As", "As", "As", "Al", "Al", "Al", "Al", "As", "As", "Al", "As", "Al", "As", "Al", "As", "Al", "As", "Al", "As", "Al", "As", "Al", "As", "Al", "As", "Al", "As", "Al", "As", "Al", "As", "Al", "As", "Al", "As", "Al", "As", "As", "As", "Al", "Al", "Al", "Al", "As", "As", "As", "As", "Al", "Al", "Rh", "Rh", "Rh", "Rh", "Si", "Si", "Rh", "Rh", "Si", "Si", "Rh", "Rh", "Rh", "Rh", "Si", "Si", "Rh", "Rh", "Rh", "Rh", "Si", "Si", "Rh", "Rh", "Rh", "Rh", "Si", "Si", "Rh", "Rh", "Rh", "Rh", "Si", "Si", "Rh", "Rh"], "cartesian_positions_angstrom": [[0.012, 10.59, -15.824], [0.011, 4.913, -15.824], [2.018, 3.46, -15.462], [-1.996, 3.46, -15.462], [-1.996, 6.853, -15.072], [2.017, 6.853, -15.072], [0.01, 0.425, -13.84], [0.01, 6.101, -13.84], [0.01, 2.745, -13.814], [0.01, 8.421, -13.814], [-1.997, 4.65, -13.357], [2.017, 4.65, -13.357], [-1.997, 7.752, -12.544], [2.017, 7.752, -12.544], [0.01, 4.397, -11.974], [0.01, 10.073, -11.974], [2.014, 7.114, -10.098], [-2.0, 7.114, -10.098], [0.007, 11.393, -9.897], [0.007, 5.716, -9.897], [2.011, 8.506, -8.059], [-2.003, 8.506, -8.059], [0.004, 9.909, -7.981], [0.004, 4.232, -7.981], [0.0, 0.0, -6.021], [-2.007, 7.095, -6.021], [0.0, 5.676, -6.021], [2.007, 7.095, -6.021], [2.007, 2.838, -4.014], [0.0, 9.934, -4.014], [2.007, 8.514, -4.014], [0.0, 4.257, -4.014], [0.0, 0.0, -2.007], [-2.007, 7.095, -2.007], [0.0, 5.676, -2.007], [2.007, 7.095, -2.007], [-2.007, 8.514, 0.0], [0.0, 9.934, 0.0], [-2.007, 2.838, 0.0], [0.0, 4.257, 0.0], [0.0, 0.0, 2.007], [-2.007, 7.095, 2.007], [0.0, 5.676, 2.007], [2.007, 7.095, 2.007], [2.007, 2.838, 4.014], [0.0, 9.934, 4.014], [-2.007, 2.838, 4.014], [0.0, 4.257, 4.014], [0.0, 0.0, 6.021], [-2.007, 7.095, 6.021], [0.0, 5.676, 6.021], [2.007, 7.095, 6.021], [-0.003, 4.231, 7.981], [-0.003, 9.907, 7.981], [2.004, 8.504, 8.06], [-2.009, 8.504, 8.06], [-0.004, 5.713, 9.898], [-0.004, 11.389, 9.898], [-2.011, 7.11, 10.099], [2.003, 7.11, 10.099], [-0.006, 4.392, 11.974], [-0.007, 10.068, 11.974], [1.999, 7.756, 12.54], [-2.014, 7.752, 12.542], [-2.014, 4.639, 13.357], [2.0, 4.638, 13.358], [-0.008, 2.737, 13.815], [-0.008, 8.414, 13.815], [-0.009, 0.417, 13.839], [-0.008, 6.094, 13.839], [1.999, 6.844, 15.069], [-2.015, 6.844, 15.069], [-2.015, 3.451, 15.46], [1.999, 3.45, 15.461], [-0.009, 10.581, 15.823], [-0.008, 4.905, 15.823], [-0.009, 7.912, 16.764], [-0.009, 2.236, 16.764], [1.998, 6.424, 17.402], [-2.016, 6.424, 17.403], [1.997, 4.057, 17.671], [-2.017, 4.057, 17.671], [-0.009, 11.468, 18.605], [-0.009, 5.792, 18.605], [-0.01, 9.082, 18.903], [-0.01, 3.406, 18.903], [1.997, 7.608, 19.459], [-2.017, 7.608, 19.459], [1.997, 4.77, 20.374], [-2.017, 4.77, 20.374], [-0.011, 0.567, 20.931], [-0.011, 6.244, 20.931], [-0.011, 8.629, 21.228], [-0.011, 2.952, 21.228], [1.996, 6.894, 22.164], [-2.018, 6.894, 22.164], [1.996, 3.585, 22.43], [-2.018, 3.585, 22.43], [-0.012, 10.748, 23.069], [-0.012, 5.072, 23.068]]}}, {"contact_face": "(001)", "contact_strains_percent": [4.0, 2.3], "area_angstrom2": 68.4, "formula": "Al40As38Rh61Si30", "electron_barrier_eV": 0.79, "hole_barrier_eV": 1.2, "interface_energy_J_per_m2": 0.76, "rough_electron_barriers_at_the_semiconductors_upper_and_lower_faces_from_the_field_in_its_middle_eV": [0.85, 0.73], "k_mesh": [4, 4, 1], "largest_force_eV_per_angstrom": 0.096, "relaxation_settled": true, "thickest_mixed_layer_angstrom": 0.9, "contact_atoms": 91, "contact_atoms_over_3.6_angstrom_from_the_semiconductors": 60, "structure_from_the_learned_potential": {"lattice_angstrom": [[4.014, 5.676, 0.0], [-8.028, 5.676, 0.0], [-1.632, -0.078, 43.876]], "species": ["Rh", "Rh", "Rh", "Si", "Si", "Si", "Rh", "Rh", "Rh", "Rh", "Si", "Si", "Si", "Rh", "Rh", "Rh", "Rh", "Rh", "Al", "As", "Al", "Al", "As", "As", "As", "As", "As", "Al", "Al", "Al", "Al", "Al", "Al", "As", "As", "As", "Al", "As", "Al", "As", "Al", "As", "Al", "As", "Al", "As", "Al", "As", "Al", "As", "Al", "As", "Al", "As", "Al", "As", "Al", "As", "Al", "As", "Al", "As", "Al", "As", "Al", "As", "Al", "As", "Al", "As", "Al", "As", "Al", "As", "Al", "As", "Al", "As", "As", "As", "Al", "As", "Al", "Al", "Al", "Al", "As", "Al", "As", "As", "As", "Rh", "As", "Al", "Al", "Al", "Al", "Rh", "Rh", "Rh", "Rh", "Rh", "Si", "Si", "Rh", "Si", "Rh", "Rh", "Rh", "Si", "Si", "Si", "Rh", "Rh", "Rh", "Rh", "Rh", "Rh", "Si", "Si", "Si", "Rh", "Rh", "Rh", "Rh", "Rh", "Rh", "Si", "Si", "Si", "Rh", "Rh", "Rh", "Rh", "Rh", "Rh", "Si", "Si", "Si", "Rh", "Rh", "Rh", "Rh", "Rh", "Rh", "Si", "Si", "Si", "Rh", "Rh", "Rh", "Rh", "Rh", "Rh", "Si", "Si", "Si", "Rh", "Rh", "Rh", "Rh", "Rh", "Rh", "Si", "Si", "Si", "Rh", "Rh", "Rh"], "cartesian_positions_angstrom": [[-3.116, 6.102, -16.114], [-1.685, 2.317, -16.005], [-4.355, 9.918, -16.008], [0.358, 0.929, -15.68], [-1.085, 4.654, -15.65], [-2.374, 8.5, -15.601], [1.1, 5.434, -15.344], [-4.241, 3.588, -15.311], [-5.552, 7.362, -15.251], [-1.131, 6.661, -14.122], [1.037, 7.508, -14.124], [2.474, 3.904, -14.044], [-3.977, 5.861, -13.981], [0.31, 3.152, -13.936], [-6.165, 4.998, -13.772], [3.2, 6.216, -13.713], [-3.595, 8.201, -13.602], [-2.315, 4.083, -13.498], [-6.332, 7.229, -12.694], [-0.367, 5.0, -12.424], [-1.68, 8.022, -12.172], [-1.301, 2.334, -12.136], [-3.927, 10.187, -12.154], [-4.265, 4.323, -12.007], [-6.056, 7.139, -10.165], [2.065, 7.095, -9.976], [-2.03, 7.089, -9.951], [-0.003, 5.737, -10.041], [-4.067, 5.729, -10.008], [-3.976, 11.315, -9.92], [-6.036, 8.492, -8.077], [-1.997, 2.872, -7.997], [-1.981, 8.524, -7.987], [0.022, 4.264, -8.073], [-4.012, 4.269, -8.031], [-4.012, 9.873, -7.985], [-4.014, 5.676, -6.021], [-2.007, 7.095, -6.021], [-8.028, 5.676, -6.021], [-6.021, 7.095, -6.021], [0.0, 5.676, -6.021], [-2.007, 1.419, -6.021], [-2.007, 8.514, -4.014], [-4.014, 4.257, -4.014], [-6.021, 8.514, -4.014], [-4.014, 9.934, -4.014], [-2.007, 2.838, -4.014], [0.0, 4.257, -4.014], [-4.014, 5.676, -2.007], [-2.007, 7.095, -2.007], [0.0, 0.0, -2.007], [-6.021, 7.095, -2.007], [0.0, 5.676, -2.007], [-2.007, 1.419, -2.007], [-2.007, 8.514, 0.0], [-4.014, 4.257, 0.0], [-6.021, 8.514, 0.0], [-4.014, 9.934, 0.0], [-2.007, 2.838, 0.0], [0.0, 4.257, 0.0], [-4.014, 5.676, 2.007], [-2.007, 7.095, 2.007], [-8.028, 5.676, 2.007], [-6.021, 7.095, 2.007], [0.0, 5.676, 2.007], [-2.007, 1.419, 2.007], [-2.007, 8.514, 4.014], [-4.014, 4.257, 4.014], [2.007, 2.838, 4.014], [-4.014, 9.934, 4.014], [-2.007, 2.838, 4.014], [0.0, 4.257, 4.014], [-4.014, 5.676, 6.021], [-2.007, 7.095, 6.021], [-8.028, 5.676, 6.021], [-6.021, 7.095, 6.021], [0.0, 5.676, 6.021], [-2.007, 1.419, 6.021], [-4.061, 4.172, 7.99], [0.062, 4.3, 8.012], [-1.953, 2.937, 7.927], [-4.011, 9.953, 8.087], [-5.988, 8.542, 7.991], [-2.066, 8.441, 8.128], [0.082, 5.906, 9.858], [3.864, 5.852, 9.983], [-6.016, 7.032, 9.913], [-4.107, 5.485, 10.028], [-2.078, 1.804, 10.024], [-2.129, 6.931, 10.205], [0.358, 4.63, 11.938], [2.476, 6.121, 12.035], [-4.476, 4.142, 12.181], [-6.087, 7.637, 12.243], [-1.802, 7.074, 12.695], [-1.139, 2.838, 12.798], [-3.555, 10.704, 12.921], [0.489, 7.882, 13.497], [1.881, 3.939, 13.678], [-4.936, 6.015, 13.726], [-2.028, 9.131, 14.046], [-0.683, 5.299, 14.073], [-4.189, 8.274, 14.105], [-2.899, 4.559, 14.144], [0.532, 1.51, 14.201], [2.34, 6.376, 14.327], [-2.787, 6.709, 15.324], [-1.591, 2.888, 15.416], [-4.24, 10.418, 15.451], [-0.612, 7.475, 15.642], [0.596, 3.621, 15.72], [-6.096, 5.524, 15.738], [-5.422, 7.883, 16.058], [-4.035, 4.177, 16.142], [1.273, 5.98, 16.256], [-2.552, 8.92, 17.06], [0.074, 1.322, 17.118], [-1.254, 5.117, 17.069], [-3.302, 6.523, 17.641], [-4.668, 10.291, 17.749], [-1.982, 2.737, 17.738], [-5.528, 5.748, 17.969], [1.138, 3.808, 17.98], [-0.195, 7.634, 17.946], [-3.268, 4.421, 18.919], [-4.58, 8.183, 18.898], [2.068, 6.292, 18.955], [-1.483, 9.301, 19.164], [-6.809, 7.398, 19.194], [-0.158, 5.513, 19.159], [-2.22, 6.9, 19.74], [-3.556, 10.694, 19.775], [-0.891, 3.116, 19.781], [-4.854, 5.978, 20.7], [1.845, 4.063, 20.708], [0.487, 7.879, 20.698], [-2.784, 4.579, 21.213], [-4.133, 8.356, 21.21], [2.556, 6.466, 21.237], [-1.931, 9.134, 21.454], [0.751, 1.568, 21.476], [-0.576, 5.355, 21.454], [-2.823, 6.691, 22.51], [-4.168, 10.476, 22.528], [-1.492, 2.907, 22.521], [-5.972, 5.574, 22.752], [0.718, 3.687, 22.768], [-0.618, 7.473, 22.761], [-3.916, 4.181, 23.265], [-5.241, 7.965, 23.28], [1.434, 6.075, 23.284], [-2.52, 8.926, 24.212], [0.158, 1.364, 24.226], [-1.181, 5.144, 24.204], [-3.273, 6.541, 24.796], [-4.595, 10.325, 24.815], [-1.932, 2.742, 24.802], [-5.501, 5.747, 25.048], [1.195, 3.852, 25.063], [-0.156, 7.637, 25.066], [-3.216, 4.415, 25.984], [-4.554, 8.228, 26.011], [2.114, 6.304, 25.989], [-1.43, 9.322, 26.282], [-6.763, 7.425, 26.296], [-0.1, 5.526, 26.266], [-2.196, 6.932, 26.894], [-3.513, 10.733, 26.922], [-0.823, 3.103, 26.89]]}, "structure_relaxed_in_r2scan": {"lattice_angstrom": [[4.014, 5.676, 0.0], [-8.028, 5.676, 0.0], [-1.624, -0.076, 43.895]], "species": ["Rh", "Rh", "Rh", "Si", "Si", "Si", "Rh", "Rh", "Rh", "Rh", "Si", "Si", "Si", "Rh", "Rh", "Rh", "Rh", "Rh", "Al", "As", "Al", "Al", "As", "As", "As", "As", "As", "Al", "Al", "Al", "Al", "Al", "Al", "As", "As", "As", "Al", "As", "Al", "As", "Al", "As", "Al", "As", "Al", "As", "Al", "As", "Al", "As", "Al", "As", "Al", "As", "Al", "As", "Al", "As", "Al", "As", "Al", "As", "Al", "As", "Al", "As", "Al", "As", "Al", "As", "Al", "As", "Al", "As", "Al", "As", "Al", "As", "As", "As", "Al", "As", "Al", "Al", "Al", "Al", "As", "Al", "As", "As", "As", "Rh", "As", "Al", "Al", "Al", "Al", "Rh", "Rh", "Rh", "Rh", "Rh", "Si", "Si", "Rh", "Si", "Rh", "Rh", "Rh", "Si", "Si", "Si", "Rh", "Rh", "Rh", "Rh", "Rh", "Rh", "Si", "Si", "Si", "Rh", "Rh", "Rh", "Rh", "Rh", "Rh", "Si", "Si", "Si", "Rh", "Rh", "Rh", "Rh", "Rh", "Rh", "Si", "Si", "Si", "Rh", "Rh", "Rh", "Rh", "Rh", "Rh", "Si", "Si", "Si", "Rh", "Rh", "Rh", "Rh", "Rh", "Rh", "Si", "Si", "Si", "Rh", "Rh", "Rh", "Rh", "Rh", "Rh", "Si", "Si", "Si", "Rh", "Rh", "Rh"], "cartesian_positions_angstrom": [[-3.11, 6.077, -16.124], [-1.7, 2.305, -16.029], [-4.357, 9.909, -15.998], [0.374, 0.932, -15.678], [-1.07, 4.654, -15.649], [-2.357, 8.474, -15.597], [1.122, 5.45, -15.357], [-4.214, 3.608, -15.309], [-5.536, 7.396, -15.263], [-1.121, 6.669, -14.122], [1.044, 7.524, -14.135], [2.466, 3.912, -14.035], [-3.989, 5.872, -14.005], [0.28, 3.187, -13.954], [-6.188, 5.013, -13.777], [3.212, 6.21, -13.695], [-3.6, 8.199, -13.592], [-2.354, 4.103, -13.446], [-6.358, 7.241, -12.722], [-0.378, 4.991, -12.417], [-1.686, 8.017, -12.163], [-1.326, 2.324, -12.142], [-3.97, 10.173, -12.129], [-4.329, 4.35, -11.995], [-6.064, 7.163, -10.161], [2.072, 7.074, -9.965], [-2.018, 7.069, -9.942], [0.011, 5.711, -10.043], [-4.083, 5.748, -10.0], [-3.953, 11.32, -9.906], [-6.04, 8.493, -8.077], [-1.996, 2.867, -8.008], [-1.977, 8.521, -7.996], [0.02, 4.264, -8.052], [-4.01, 4.273, -8.031], [-4.009, 9.871, -7.973], [-4.014, 5.676, -6.021], [-2.007, 7.095, -6.021], [-8.028, 5.676, -6.021], [-6.021, 7.095, -6.021], [0.0, 5.676, -6.021], [-2.007, 1.419, -6.021], [-2.007, 8.514, -4.014], [-4.014, 4.257, -4.014], [-6.021, 8.514, -4.014], [-4.014, 9.934, -4.014], [-2.007, 2.838, -4.014], [0.0, 4.257, -4.014], [-4.014, 5.676, -2.007], [-2.007, 7.095, -2.007], [0.0, 0.0, -2.007], [-6.021, 7.095, -2.007], [0.0, 5.676, -2.007], [-2.007, 1.419, -2.007], [-2.007, 8.514, 0.0], [-4.014, 4.257, 0.0], [-6.021, 8.514, 0.0], [-4.014, 9.934, 0.0], [-2.007, 2.838, 0.0], [0.0, 4.257, 0.0], [-4.014, 5.676, 2.007], [-2.007, 7.095, 2.007], [-8.028, 5.676, 2.007], [-6.021, 7.095, 2.007], [0.0, 5.676, 2.007], [-2.007, 1.419, 2.007], [-2.007, 8.514, 4.014], [-4.014, 4.257, 4.014], [2.007, 2.838, 4.014], [-4.014, 9.934, 4.014], [-2.007, 2.838, 4.014], [0.0, 4.257, 4.014], [-4.014, 5.676, 6.021], [-2.007, 7.095, 6.021], [-8.028, 5.676, 6.021], [-6.021, 7.095, 6.021], [0.0, 5.676, 6.021], [-2.007, 1.419, 6.021], [-4.063, 4.176, 7.982], [0.043, 4.286, 7.995], [-1.963, 2.926, 7.944], [-4.013, 9.937, 8.07], [-6.0, 8.535, 7.997], [-2.064, 8.438, 8.13], [0.034, 5.866, 9.852], [3.872, 5.808, 9.987], [-6.037, 7.027, 9.914], [-4.118, 5.497, 10.023], [-2.093, 1.704, 9.979], [-2.142, 6.945, 10.194], [0.294, 4.607, 11.947], [2.472, 6.11, 12.021], [-4.474, 4.138, 12.156], [-6.071, 7.696, 12.233], [-1.843, 7.063, 12.722], [-1.138, 2.804, 12.764], [-3.524, 10.738, 12.926], [0.491, 7.882, 13.453], [1.916, 3.985, 13.653], [-4.97, 6.028, 13.67], [-2.01, 9.124, 14.084], [-0.684, 5.323, 14.108], [-4.195, 8.272, 14.108], [-2.909, 4.572, 14.117], [0.575, 1.562, 14.241], [2.368, 6.401, 14.319], [-2.81, 6.702, 15.331], [-1.612, 2.9, 15.389], [-4.237, 10.428, 15.446], [-0.611, 7.474, 15.621], [0.596, 3.644, 15.707], [-6.088, 5.55, 15.725], [-5.394, 7.894, 16.108], [-4.035, 4.204, 16.136], [1.308, 5.99, 16.252], [-2.563, 8.913, 17.038], [0.052, 1.324, 17.096], [-1.246, 5.116, 17.033], [-3.301, 6.527, 17.648], [-4.66, 10.302, 17.757], [-1.97, 2.744, 17.734], [-5.551, 5.739, 17.976], [1.124, 3.812, 17.979], [-0.197, 7.63, 17.926], [-3.235, 4.435, 18.91], [-4.559, 8.198, 18.904], [2.086, 6.309, 18.957], [-1.472, 9.298, 19.162], [-6.813, 7.406, 19.19], [-0.162, 5.52, 19.151], [-2.201, 6.922, 19.759], [-3.54, 10.693, 19.803], [-0.864, 3.13, 19.795], [-4.853, 5.987, 20.684], [1.847, 4.083, 20.705], [0.486, 7.886, 20.672], [-2.79, 4.577, 21.219], [-4.126, 8.362, 21.22], [2.565, 6.462, 21.243], [-1.896, 9.157, 21.485], [0.774, 1.588, 21.498], [-0.565, 5.376, 21.471], [-2.836, 6.684, 22.486], [-4.172, 10.463, 22.514], [-1.511, 2.897, 22.489], [-5.964, 5.585, 22.759], [0.713, 3.695, 22.776], [-0.609, 7.478, 22.761], [-3.904, 4.18, 23.296], [-5.23, 7.955, 23.307], [1.44, 6.066, 23.298], [-2.528, 8.918, 24.206], [0.15, 1.369, 24.203], [-1.186, 5.14, 24.19], [-3.268, 6.544, 24.802], [-4.575, 10.328, 24.836], [-1.929, 2.748, 24.802], [-5.52, 5.741, 25.067], [1.192, 3.848, 25.082], [-0.163, 7.625, 25.072], [-3.187, 4.436, 26.001], [-4.528, 8.235, 26.034], [2.16, 6.323, 25.999], [-1.413, 9.321, 26.29], [-6.767, 7.428, 26.289], [-0.085, 5.53, 26.264], [-2.184, 6.963, 26.927], [-3.499, 10.742, 26.986], [-0.814, 3.11, 26.915]]}}], "notes_on_the_results": {"notes": ["the search could add or remove atoms at the chemical potentials given, as if from a reservoir, and the interface energy includes what that gained; had the two crystals been their only source, with pure elements left over, the same cells would give 0.72 J/m², or less if those elements reacted in turn"]}, "run_times": ["structure search with the learned potential PET-MAD, 3 runs (100 to 169 atoms): 556 to 890 s each on 16 vCPUs (AMD EPYC).", "r²SCAN relaxation in our DFT code, 2 runs (100 to 169 atoms): 62 to 250 s each on 16 vCPUs (AMD EPYC, Intel Xeon).", "r²SCAN single point in our DFT code (100 atoms): 396 s on 16 vCPUs (Intel Xeon).", "r²SCAN single point in our DFT code (169 atoms): 538 s on 16 vCPUs (Intel Xeon)."]}